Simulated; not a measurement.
{"material": "NbAu₂ on GaN(10-10)", "family": "contacts to nitride semiconductors", "design": {"semiconductor": "GaN", "face": "(10-10)", "contact": "NbAu2"}, "name": "NbAu₂ on GaN(10-10)", "semiconductor": "GaN", "semiconductor_face": "(10-10)", "contact": "NbAu2", "contact_structure": "relaxed from COD 1510446", "contact_space_group": "P6/mmm", "spin": "none, so any magnetic order is left out", "terminating_element": null, "segregated_element": null, "method": "Periodic cells of alternating semiconductor and contact, each with two interfaces and its own orientation of the contact, which takes the strain. The learned potential PET-MAD chose each cell's endings and arrangement. Our DFT code then relaxed all but the semiconductor's middle in r²SCAN (PAW, 480 eV). A barrier joins r²SCAN's Fermi level to the bulk's HSE06 band edges through the electrostatic potential in that middle, with spin–orbit coupling in the valence edge. It and the interface energy are means of the cell's two interfaces. The interface energy is against the bulk semiconductor and the strained contact, whose strain energy is the learned potential's, at the chemical potentials given, which are in the middle of any range that is left free, and against the pure element for any added atoms. That with no reservoir has each cell at the potentials that favour it least, of those that the two crystals allow. A relaxation has settled once its forces are under 0.12 eV/Å and the next step promises under 0.03 eV, or once they are under 0.35 eV/Å and two steps have gained under 0.03 eV.", "check_against_measurements": {"summary": "This method failed its comparison with measurements on such contacts. Against published electron barriers of 13 contacts on GaN and AlN, it was 1.16 eV off (root mean square), though studies of n-type and p-type layers differ by more than that among themselves. Within one study, the difference between two contacts was 1.00 eV off, which is worse than the 0.42 eV of predicting none. AlGaN₂, BN, most compounds and interface energies are unchecked. That comparison came before the search was made to favour stoichiometric faces, and a rerun of most of its cases was still worse than predicting none. The calculated gaps of GaN and AlN are 3.15 and 5.61 eV, against a measured 3.43 (Liu et al., MRS Proceedings) and 6.02 (Physical Review B 82, 075208, 2010). So these values are this method's, and aren't known to be a real contact's.", "properties": {}}, "notes": ["every interface is clean and at 0 K; the search lets the outer 3 to 4 Å of each crystal mix, which for a reactive metal can take up most or all of the contact, as that may be only 11 Å thick", "the search is short and can miss the lowest arrangement, and the barriers have no image lowering or band bending", "the k-mesh is shifted to leave out the zone's centre, so states at a band's very edge aren't sampled; a negative barrier means that the Fermi level lies in the band, and its size is rough", "VASP supplied the band edges' small steps from the k-mesh to the true extrema, and the spin–orbit shift", "in choosing the cells, any more or less N than a stoichiometric face has was priced at whichever end of the semiconductor's range of chemical potentials favours it least"], "caution": "Some of these results are doubtful; see the notes after them.", "electron_barrier_eV": 0.7, "hole_barrier_eV": 2.45, "hse06_band_gap_eV": 3.15, "interface_energy_J_per_m2": 1.34, "interface_energy_with_no_reservoir_J_per_m2": 1.5, "values_are": "means over the cells", "cells_without_a_result": 0, "barrier_standard_error_eV": 0.19, "barrier_standard_error_is": "from the 0.27 eV by which such a contact's cells usually scatter", "chemical_potentials_against_the_elements_eV": {"Ga": -0.65, "N": -0.65, "Nb": -0.25, "Au": -0.13}, "cells": [{"contact_face": "(10-10)", "contact_strains_percent": [1.3, -4.1], "area_angstrom2": 49.7, "formula": "Au25Ga51N51Nb13", "electron_barrier_eV": 0.74, "hole_barrier_eV": 2.41, "interface_energy_J_per_m2": 1.53, "k_mesh": [6, 4, 1], "largest_force_eV_per_angstrom": 0.062, "relaxation_settled": true, "thickest_mixed_layer_angstrom": 0.0, "contact_atoms": 38, "contact_atoms_over_3.6_angstrom_from_the_semiconductors": 25, "structure_from_the_learned_potential": {"lattice_angstrom": [[0.0, 5.194, 0.0], [-9.565, 0.0, 0.0], [-3.541, 0.281, 37.726]], "species": ["Au", "Au", "Au", "Au", "Au", "Au", "Au", "Au", "Nb", "Nb", "Ga", "N", "Ga", "Ga", "N", "N", "N", "Ga", "Ga", "N", "N", "Ga", "N", "Ga", "N", "Ga", "N", "Ga", "Ga", "N", "N", "Ga", "Ga", "N", "N", "N", "N", "Ga", "Ga", "Ga", "Ga", "N", "Ga", "N", "Ga", "N", "Ga", "N", "Ga", "N", "Ga", "N", "Ga", "N", "Ga", "N", "Ga", "N", "Ga", "N", "Ga", "N", "Ga", "N", "Ga", "N", "Ga", "N", "Ga", "N", "Ga", "N", "Ga", "N", "Ga", "N", "Ga", "N", "Ga", "N", "Ga", "N", "Ga", "N", "Ga", "N", "Ga", "N", "Ga", "Ga", "Ga", "N", "N", "N", "Ga", "N", "Ga", "N", "Ga", "N", "N", "Ga", "Ga", "N", "N", "Ga", "N", "N", "Ga", "Ga", "N", "Ga", "Nb", "Nb", "Nb", "Au", "Au", "Au", "Au", "Au", "Au", "Au", "Au", "Au", "Nb", "Nb", "Nb", "Nb", "Au", "Au", "Au", "Au", "Au", "Au", "Au", "Au", "Nb", "Nb", "Nb", "Nb"], "cartesian_positions_angstrom": [[-7.092, 2.684, -15.977], [-4.481, 3.679, -15.812], [-9.163, 0.954, -15.734], [-2.063, 4.979, -15.667], [-5.551, 0.826, -14.77], [-2.516, 2.268, -14.358], [-9.263, 3.471, -14.278], [-6.216, 3.544, -13.537], [-3.476, 4.979, -13.074], [-0.203, 0.771, -13.043], [-1.554, 3.072, -12.054], [-1.705, 5.164, -12.029], [-7.964, 2.744, -12.02], [-4.54, 2.684, -11.949], [-4.524, 0.744, -11.866], [-8.35, 0.8, -11.856], [-7.98, 3.266, -10.151], [-7.996, 5.212, -10.115], [-4.784, 5.182, -10.079], [-1.584, 3.192, -10.082], [-4.76, 3.237, -10.083], [-1.611, 5.155, -10.039], [-6.392, 0.645, -9.233], [-6.377, 2.601, -9.22], [-0.018, 0.626, -9.18], [-9.555, 2.576, -9.194], [-3.19, 0.625, -9.172], [-3.179, 2.573, -9.161], [-6.384, 5.189, -7.36], [-6.382, 3.232, -7.382], [-9.561, 3.226, -7.364], [-0.003, 5.181, -7.33], [-3.188, 5.18, -7.319], [-3.182, 3.227, -7.342], [-4.794, 0.636, -6.446], [-7.97, 0.637, -6.445], [-1.594, 0.632, -6.427], [-4.789, 2.594, -6.436], [-7.968, 2.594, -6.436], [-1.587, 2.587, -6.425], [-4.785, 0.0, -4.593], [-4.785, 3.237, -4.606], [-1.593, -0.003, -4.583], [-1.593, 3.236, -4.6], [-7.969, 0.0, -4.593], [-7.97, 3.237, -4.606], [-6.377, 2.599, -3.682], [-6.377, 0.642, -3.682], [-3.188, 2.599, -3.682], [-3.188, 0.642, -3.682], [0.0, 2.599, -3.682], [0.0, 0.642, -3.682], [-3.188, 0.002, -1.841], [-3.188, 3.239, -1.841], [0.0, 0.002, -1.841], [0.0, 3.239, -1.841], [-6.377, 0.002, -1.841], [-6.377, 3.239, -1.841], [-4.783, 2.599, -0.92], [-4.783, 0.642, -0.92], [-1.594, 2.599, -0.92], [-1.594, 0.642, -0.92], [-7.971, 2.599, -0.92], [-7.971, 0.642, -0.92], [-1.594, 0.002, 0.92], [-1.594, 3.239, 0.92], [-7.971, 0.002, 0.92], [-7.971, 3.239, 0.92], [-4.783, 0.002, 0.92], [-4.783, 3.239, 0.92], [-3.188, 2.599, 1.841], [-3.188, 0.642, 1.841], [0.0, 2.599, 1.841], [0.0, 0.642, 1.841], [-6.377, 2.599, 1.841], [-6.377, 0.642, 1.841], [0.0, 0.002, 3.682], [0.0, 3.239, 3.682], [-6.377, 0.002, 3.682], [-6.377, 3.239, 3.682], [-3.188, 0.002, 3.682], [-3.188, 3.239, 3.682], [-1.594, 2.6, 4.591], [-1.596, 0.642, 4.614], [-7.973, 2.598, 4.581], [-7.973, 0.644, 4.603], [-4.779, 2.599, 4.588], [-4.78, 0.642, 4.612], [-7.979, 5.193, 6.421], [-4.768, 5.194, 6.437], [-1.6, 5.195, 6.439], [-7.979, 3.24, 6.427], [-4.769, 3.239, 6.442], [-1.596, 3.24, 6.446], [-6.38, 2.597, 7.306], [-6.378, 0.644, 7.341], [0.001, 2.6, 7.34], [-0.006, 0.643, 7.374], [-3.179, 2.596, 7.355], [-3.182, 0.638, 7.411], [-6.389, 3.255, 9.13], [-6.395, 5.199, 9.144], [-0.006, 5.202, 9.188], [-9.557, 3.256, 9.18], [-3.166, 3.247, 9.216], [-3.17, 5.205, 9.247], [-7.975, 0.655, 10.087], [-4.805, 0.672, 10.104], [-4.791, 2.694, 10.137], [-7.963, 2.675, 10.17], [-1.576, 0.663, 10.201], [-1.566, 2.695, 10.223], [-5.157, 0.391, 12.048], [-7.968, 0.458, 12.092], [-1.236, 0.458, 12.182], [-6.229, 3.056, 12.204], [-0.158, 3.06, 12.378], [-3.179, 3.592, 12.409], [-3.305, 1.252, 13.895], [-7.818, 3.747, 14.272], [-6.306, 1.239, 14.453], [-9.231, 1.085, 14.776], [-1.78, 4.408, 14.909], [-4.654, 3.587, 14.985], [-4.402, 0.799, 16.534], [-2.033, 2.051, 16.432], [-6.802, 4.712, 16.595], [-9.279, 3.425, 16.527], [-2.06, 4.706, 17.697], [-9.198, 0.802, 17.637], [-4.442, 3.396, 17.76], [-6.812, 2.092, 17.584], [-3.242, 1.442, 19.224], [-0.847, 2.735, 19.082], [-5.647, 0.175, 19.253], [-8.011, 4.023, 19.156], [-5.668, 2.726, 20.529], [-3.262, 4.036, 20.446], [-8.015, 1.441, 20.448], [-0.83, 0.187, 20.405]]}, "structure_relaxed_in_r2scan": {"lattice_angstrom": [[0.0, 5.194, 0.0], [-9.565, 0.0, 0.0], [-3.614, 0.168, 37.643]], "species": ["Au", "Au", "Au", "Au", "Au", "Au", "Au", "Au", "Nb", "Nb", "Ga", "N", "Ga", "Ga", "N", "N", "N", "Ga", "Ga", "N", "N", "Ga", "N", "Ga", "N", "Ga", "N", "Ga", "Ga", "N", "N", "Ga", "Ga", "N", "N", "N", "N", "Ga", "Ga", "Ga", "Ga", "N", "Ga", "N", "Ga", "N", "Ga", "N", "Ga", "N", "Ga", "N", "Ga", "N", "Ga", "N", "Ga", "N", "Ga", "N", "Ga", "N", "Ga", "N", "Ga", "N", "Ga", "N", "Ga", "N", "Ga", "N", "Ga", "N", "Ga", "N", "Ga", "N", "Ga", "N", "Ga", "N", "Ga", "N", "Ga", "N", "Ga", "N", "Ga", "Ga", "Ga", "N", "N", "N", "Ga", "N", "Ga", "N", "Ga", "N", "N", "Ga", "Ga", "N", "N", "Ga", "N", "N", "Ga", "Ga", "N", "Ga", "Nb", "Nb", "Nb", "Au", "Au", "Au", "Au", "Au", "Au", "Au", "Au", "Au", "Nb", "Nb", "Nb", "Nb", "Au", "Au", "Au", "Au", "Au", "Au", "Au", "Au", "Nb", "Nb", "Nb", "Nb"], "cartesian_positions_angstrom": [[-6.929, 2.678, -15.996], [-4.399, 3.826, -15.748], [-9.084, 1.055, -15.719], [-1.933, 5.021, -15.584], [-5.642, 0.806, -14.632], [-2.605, 2.276, -14.332], [-9.209, 3.523, -14.301], [-6.201, 3.521, -13.502], [-3.462, 4.942, -13.084], [-0.21, 0.811, -13.052], [-1.504, 3.084, -12.071], [-1.689, 5.148, -12.039], [-7.95, 2.743, -12.011], [-4.542, 2.661, -11.924], [-4.511, 0.732, -11.86], [-8.346, 0.814, -11.861], [-7.991, 3.281, -10.131], [-8.008, 5.226, -10.132], [-4.784, 5.192, -10.096], [-1.593, 3.198, -10.076], [-4.763, 3.247, -10.056], [-1.617, 5.153, -10.051], [-6.398, 0.655, -9.228], [-6.386, 2.611, -9.226], [-0.028, 0.634, -9.174], [-9.564, 2.583, -9.201], [-3.191, 0.632, -9.164], [-3.18, 2.579, -9.163], [-6.389, 5.196, -7.376], [-6.386, 3.239, -7.37], [-9.566, 3.23, -7.352], [-0.008, 5.184, -7.343], [-3.191, 5.184, -7.332], [-3.184, 3.232, -7.329], [-4.797, 0.64, -6.443], [-7.973, 0.64, -6.442], [-1.597, 0.636, -6.422], [-4.793, 2.597, -6.442], [-7.972, 2.597, -6.441], [-1.59, 2.59, -6.427], [-4.786, 0.001, -4.602], [-4.785, 3.238, -4.6], [-1.594, -0.003, -4.59], [-1.592, 3.237, -4.59], [-7.97, 0.001, -4.602], [-7.97, 3.238, -4.599], [-6.377, 2.599, -3.682], [-6.377, 0.642, -3.682], [-3.188, 2.599, -3.682], [-3.188, 0.642, -3.682], [0.0, 2.599, -3.682], [0.0, 0.642, -3.682], [-3.188, 0.002, -1.841], [-3.188, 3.239, -1.841], [0.0, 0.002, -1.841], [0.0, 3.239, -1.841], [-6.377, 0.002, -1.841], [-6.377, 3.239, -1.841], [-4.783, 2.599, -0.92], [-4.783, 0.642, -0.92], [-1.594, 2.599, -0.92], [-1.594, 0.642, -0.92], [-7.971, 2.599, -0.92], [-7.971, 0.642, -0.92], [-1.594, 0.002, 0.92], [-1.594, 3.239, 0.92], [-7.971, 0.002, 0.92], [-7.971, 3.239, 0.92], [-4.783, 0.002, 0.92], [-4.783, 3.239, 0.92], [-3.188, 2.599, 1.841], [-3.188, 0.642, 1.841], [0.0, 2.599, 1.841], [0.0, 0.642, 1.841], [-6.377, 2.599, 1.841], [-6.377, 0.642, 1.841], [0.0, 0.002, 3.682], [0.0, 3.239, 3.682], [-6.377, 0.002, 3.682], [-6.377, 3.239, 3.682], [-3.188, 0.002, 3.682], [-3.188, 3.239, 3.682], [-1.596, 2.6, 4.605], [-1.598, 0.642, 4.607], [-7.976, 2.598, 4.59], [-7.974, 0.644, 4.592], [-4.777, 2.598, 4.596], [-4.778, 0.643, 4.6], [-7.986, 5.195, 6.429], [-4.77, 5.196, 6.443], [-1.61, 5.196, 6.452], [-7.989, 3.243, 6.417], [-4.763, 3.242, 6.429], [-1.6, 3.241, 6.444], [-6.38, 2.604, 7.304], [-6.382, 0.655, 7.315], [-0.005, 2.604, 7.365], [-0.015, 0.648, 7.36], [-3.183, 2.6, 7.384], [-3.19, 0.642, 7.407], [-6.38, 3.274, 9.094], [-6.387, 5.214, 9.144], [-0.03, 5.204, 9.194], [-9.567, 3.259, 9.196], [-3.166, 3.253, 9.224], [-3.198, 5.209, 9.278], [-7.991, 0.661, 10.058], [-4.827, 0.69, 10.113], [-4.802, 2.69, 10.157], [-7.944, 2.698, 10.163], [-1.593, 0.661, 10.205], [-1.571, 2.696, 10.276], [-5.251, 0.456, 12.103], [-7.97, 0.554, 12.057], [-1.278, 0.436, 12.204], [-6.289, 3.091, 12.159], [-0.258, 3.03, 12.505], [-3.279, 3.578, 12.387], [-3.36, 1.169, 13.866], [-7.787, 3.915, 14.206], [-6.357, 1.401, 14.563], [-9.229, 1.109, 14.709], [-1.734, 4.422, 14.859], [-4.502, 3.506, 15.022], [-4.361, 0.795, 16.522], [-1.965, 2.033, 16.394], [-6.699, 4.662, 16.584], [-9.234, 3.357, 16.449], [-1.988, 4.68, 17.642], [-9.124, 0.752, 17.562], [-4.386, 3.398, 17.756], [-6.752, 2.053, 17.624], [-3.184, 1.414, 19.165], [-0.772, 2.693, 19.004], [-5.604, 0.142, 19.27], [-7.968, 4.008, 19.155], [-5.6, 2.707, 20.515], [-3.19, 4.015, 20.408], [-7.971, 1.429, 20.507], [-0.808, 0.134, 20.394]]}}, {"contact_face": "(10-10)", "contact_strains_percent": [2.6, -5.3], "area_angstrom2": 49.7, "formula": "Au23Ga43N44Nb16", "electron_barrier_eV": 0.66, "hole_barrier_eV": 2.5, "interface_energy_J_per_m2": 1.15, "rough_electron_barriers_at_the_semiconductors_upper_and_lower_faces_from_the_field_in_its_middle_eV": [0.57, 0.74], "k_mesh": [6, 4, 1], "largest_force_eV_per_angstrom": 0.093, "relaxation_settled": true, "thickest_mixed_layer_angstrom": 2.1, "contact_atoms": 39, "contact_atoms_over_3.6_angstrom_from_the_semiconductors": 19, "structure_from_the_learned_potential": {"lattice_angstrom": [[0.0, 5.194, 0.0], [-9.565, 0.0, 0.0], [2.374, -1.961, 34.135]], "species": ["Au", "Au", "Au", "Au", "Au", "Au", "Au", "Nb", "Nb", "Nb", "Ga", "N", "Ga", "Ga", "N", "N", "N", "Ga", "N", "Ga", "N", "Ga", "N", "N", "Ga", "Ga", "N", "Ga", "Ga", "N", "Ga", "N", "Ga", "N", "Ga", "N", "Ga", "N", "Ga", "N", "Ga", "N", "Ga", "N", "Ga", "N", "Ga", "N", "Ga", "N", "Ga", "N", "Ga", "N", "Ga", "N", "Ga", "N", "Ga", "N", "Ga", "N", "Ga", "N", "Ga", "N", "Ga", "N", "Ga", "N", "Ga", "N", "Ga", "N", "Ga", "N", "Ga", "Ga", "N", "N", "N", "Ga", "N", "Ga", "Ga", "Ga", "N", "N", "Ga", "N", "N", "N", "Ga", "Ga", "N", "N", "Nb", "Nb", "Nb", "Nb", "Nb", "Ga", "Au", "Au", "Au", "Au", "Au", "Au", "Au", "Au", "Nb", "Nb", "Nb", "Nb", "Au", "Au", "Au", "Au", "Au", "Au", "Au", "Au", "Nb", "Nb", "Nb", "Nb"], "cartesian_positions_angstrom": [[-7.969, 3.604, -12.955], [-3.173, 3.722, -12.922], [-3.156, 1.124, -12.818], [-9.358, 0.952, -12.306], [-6.616, 0.956, -12.305], [-5.494, 3.45, -11.413], [-0.874, 3.449, -11.403], [-1.604, 0.793, -10.27], [-4.782, 0.814, -10.281], [-7.973, 4.997, -10.154], [-3.192, 3.059, -9.454], [-3.199, 5.132, -9.371], [-9.322, 2.764, -9.203], [-6.623, 2.767, -9.208], [-9.523, 0.708, -9.138], [-6.42, 0.707, -9.141], [-3.189, 3.201, -7.396], [-3.19, 5.132, -7.326], [-0.007, 3.25, -7.327], [0.002, 5.19, -7.286], [-6.37, 3.25, -7.329], [-6.379, 5.19, -7.288], [-1.612, 0.631, -6.458], [-4.766, 0.631, -6.458], [-1.612, 2.584, -6.461], [-4.765, 2.584, -6.462], [-7.971, 0.654, -6.413], [-7.97, 2.606, -6.406], [-4.779, -0.009, -4.581], [-4.781, 3.229, -4.619], [-1.598, -0.009, -4.581], [-1.597, 3.229, -4.619], [-7.971, -0.0, -4.565], [-7.971, 3.245, -4.589], [-6.377, 2.599, -3.682], [-6.377, 0.642, -3.682], [-3.188, 2.599, -3.682], [-3.188, 0.642, -3.682], [0.0, 2.599, -3.682], [0.0, 0.642, -3.682], [-3.188, 0.002, -1.841], [-3.188, 3.239, -1.841], [0.0, 0.002, -1.841], [0.0, 3.239, -1.841], [-6.377, 0.002, -1.841], [-6.377, 3.239, -1.841], [-4.783, 2.599, -0.92], [-4.783, 0.642, -0.92], [-1.594, 2.599, -0.92], [-1.594, 0.642, -0.92], [-7.971, 2.599, -0.92], [-7.971, 0.642, -0.92], [-1.594, 0.002, 0.92], [-1.594, 3.239, 0.92], [-7.971, 0.002, 0.92], [-7.971, 3.239, 0.92], [-4.783, 0.002, 0.92], [-4.783, 3.239, 0.92], [-3.188, 2.599, 1.841], [-3.188, 0.642, 1.841], [0.0, 2.599, 1.841], [0.0, 0.642, 1.841], [-6.377, 2.599, 1.841], [-6.377, 0.642, 1.841], [0.0, 0.002, 3.682], [0.0, 3.239, 3.682], [-6.377, 0.002, 3.682], [-6.377, 3.239, 3.682], [-3.188, 0.002, 3.682], [-3.188, 3.239, 3.682], [-1.584, 2.596, 4.57], [-1.581, 0.645, 4.596], [-7.971, 2.598, 4.601], [-7.971, 0.634, 4.648], [-4.793, 2.596, 4.569], [-4.797, 0.645, 4.595], [-4.852, 5.187, 6.405], [-1.524, 5.187, 6.407], [-4.817, 3.233, 6.426], [-1.559, 3.234, 6.428], [-7.97, 3.242, 6.467], [-7.971, 5.202, 6.504], [-3.189, 0.642, 7.181], [-3.189, 2.579, 7.22], [-6.392, 2.593, 7.371], [-9.547, 2.594, 7.372], [-9.56, 0.639, 7.465], [-6.38, 0.638, 7.463], [-3.19, 5.168, 8.912], [-3.192, 3.242, 9.062], [-6.395, 3.259, 9.24], [-9.549, 3.259, 9.243], [-6.469, 0.179, 9.424], [-9.466, 0.184, 9.432], [-1.808, 0.722, 9.996], [-4.57, 0.717, 10.003], [-4.773, 2.642, 10.274], [-1.606, 2.65, 10.265], [-7.967, 3.121, 10.548], [-3.184, 0.47, 11.715], [-7.956, 0.586, 11.71], [-3.189, 3.072, 12.327], [-5.709, 4.229, 12.579], [-0.661, 4.243, 12.59], [-0.734, 1.641, 12.936], [-5.604, 1.626, 12.994], [-7.962, 4.312, 14.341], [-7.972, 1.721, 14.387], [-3.178, 4.312, 14.498], [-3.148, 1.683, 14.446], [-5.604, 2.983, 15.712], [-0.748, 2.99, 15.699], [-5.597, 0.392, 15.669], [-0.756, 0.391, 15.665], [-3.378, 4.294, 17.221], [-7.826, 4.288, 17.143], [-3.206, 1.698, 17.115], [-7.95, 1.692, 17.089], [-5.596, 4.286, 19.054], [-0.804, 4.29, 18.402], [-5.583, 1.688, 18.417], [-0.796, 1.691, 18.369], [-8.117, 2.967, 19.73], [-3.042, 2.968, 19.766], [-8.095, 0.413, 19.729], [-3.062, 0.416, 19.766]]}, "structure_relaxed_in_r2scan": {"lattice_angstrom": [[0.0, 5.194, 0.0], [-9.565, 0.0, 0.0], [2.328, -1.901, 34.067]], "species": ["Au", "Au", "Au", "Au", "Au", "Au", "Au", "Nb", "Nb", "Nb", "Ga", "N", "Ga", "Ga", "N", "N", "N", "Ga", "N", "Ga", "N", "Ga", "N", "N", "Ga", "Ga", "N", "Ga", "Ga", "N", "Ga", "N", "Ga", "N", "Ga", "N", "Ga", "N", "Ga", "N", "Ga", "N", "Ga", "N", "Ga", "N", "Ga", "N", "Ga", "N", "Ga", "N", "Ga", "N", "Ga", "N", "Ga", "N", "Ga", "N", "Ga", "N", "Ga", "N", "Ga", "N", "Ga", "N", "Ga", "N", "Ga", "N", "Ga", "N", "Ga", "N", "Ga", "Ga", "N", "N", "N", "Ga", "N", "Ga", "Ga", "Ga", "N", "N", "Ga", "N", "N", "N", "Ga", "Ga", "N", "N", "Nb", "Nb", "Nb", "Nb", "Nb", "Ga", "Au", "Au", "Au", "Au", "Au", "Au", "Au", "Au", "Nb", "Nb", "Nb", "Nb", "Au", "Au", "Au", "Au", "Au", "Au", "Au", "Au", "Nb", "Nb", "Nb", "Nb"], "cartesian_positions_angstrom": [[-7.96, 3.523, -12.923], [-3.148, 3.503, -12.878], [-3.091, 0.902, -12.781], [-9.366, 0.91, -12.228], [-6.662, 0.921, -12.27], [-5.52, 3.496, -11.44], [-0.827, 3.492, -11.409], [-1.677, 0.961, -10.266], [-4.723, 0.966, -10.34], [-7.965, 4.971, -10.112], [-3.2, 3.168, -9.515], [-3.213, 5.172, -9.358], [-9.313, 2.746, -9.195], [-6.611, 2.749, -9.21], [-9.55, 0.693, -9.128], [-6.38, 0.692, -9.142], [-3.189, 3.213, -7.394], [-3.194, 5.141, -7.342], [-0.003, 3.256, -7.303], [-0.004, 5.2, -7.298], [-6.37, 3.255, -7.312], [-6.372, 5.201, -7.308], [-1.617, 0.64, -6.445], [-4.765, 0.64, -6.444], [-1.617, 2.593, -6.47], [-4.761, 2.593, -6.47], [-7.969, 0.661, -6.41], [-7.968, 2.614, -6.407], [-4.778, -0.005, -4.597], [-4.779, 3.235, -4.606], [-1.6, -0.005, -4.597], [-1.598, 3.235, -4.606], [-7.97, 0.005, -4.582], [-7.971, 3.249, -4.573], [-6.377, 2.599, -3.682], [-6.377, 0.642, -3.682], [-3.188, 2.599, -3.682], [-3.188, 0.642, -3.682], [0.0, 2.599, -3.682], [0.0, 0.642, -3.682], [-3.188, 0.002, -1.841], [-3.188, 3.239, -1.841], [0.0, 0.002, -1.841], [0.0, 3.239, -1.841], [-6.377, 0.002, -1.841], [-6.377, 3.239, -1.841], [-4.783, 2.599, -0.92], [-4.783, 0.642, -0.92], [-1.594, 2.599, -0.92], [-1.594, 0.642, -0.92], [-7.971, 2.599, -0.92], [-7.971, 0.642, -0.92], [-1.594, 0.002, 0.92], [-1.594, 3.239, 0.92], [-7.971, 0.002, 0.92], [-7.971, 3.239, 0.92], [-4.783, 0.002, 0.92], [-4.783, 3.239, 0.92], [-3.188, 2.599, 1.841], [-3.188, 0.642, 1.841], [0.0, 2.599, 1.841], [0.0, 0.642, 1.841], [-6.377, 2.599, 1.841], [-6.377, 0.642, 1.841], [0.0, 0.002, 3.682], [0.0, 3.239, 3.682], [-6.377, 0.002, 3.682], [-6.377, 3.239, 3.682], [-3.188, 0.002, 3.682], [-3.188, 3.239, 3.682], [-1.581, 2.596, 4.584], [-1.58, 0.645, 4.578], [-7.971, 2.599, 4.62], [-7.971, 0.637, 4.633], [-4.795, 2.596, 4.584], [-4.796, 0.645, 4.577], [-4.851, 5.19, 6.406], [-1.525, 5.19, 6.407], [-4.821, 3.238, 6.42], [-1.556, 3.238, 6.422], [-7.971, 3.249, 6.467], [-7.971, 5.21, 6.507], [-3.189, 0.641, 7.151], [-3.189, 2.57, 7.221], [-6.394, 2.603, 7.402], [-9.547, 2.602, 7.404], [-9.563, 0.65, 7.439], [-6.378, 0.651, 7.436], [-3.19, 5.165, 8.901], [-3.193, 3.228, 9.038], [-6.397, 3.302, 9.239], [-9.544, 3.299, 9.246], [-6.446, 0.153, 9.4], [-9.492, 0.154, 9.406], [-1.802, 0.72, 9.97], [-4.574, 0.718, 9.974], [-4.772, 2.641, 10.273], [-1.61, 2.645, 10.264], [-7.966, 3.253, 10.675], [-3.187, 0.392, 11.707], [-7.96, 0.669, 11.622], [-3.187, 3.005, 12.374], [-5.754, 4.138, 12.537], [-0.618, 4.157, 12.557], [-0.779, 1.563, 12.989], [-5.581, 1.544, 13.043], [-7.957, 4.247, 14.3], [-7.978, 1.659, 14.36], [-3.194, 4.265, 14.506], [-3.165, 1.627, 14.481], [-5.601, 2.926, 15.734], [-0.769, 2.931, 15.715], [-5.615, 0.328, 15.728], [-0.756, 0.333, 15.704], [-3.358, 4.237, 17.222], [-7.873, 4.233, 17.108], [-3.191, 1.64, 17.137], [-7.969, 1.635, 17.068], [-5.608, 4.242, 18.929], [-0.808, 4.225, 18.409], [-5.593, 1.645, 18.409], [-0.794, 1.631, 18.397], [-8.084, 2.894, 19.733], [-3.075, 2.905, 19.798], [-8.114, 0.366, 19.722], [-3.044, 0.36, 19.784]]}}], "notes_on_the_results": {"notes": ["in 1 of its 2 cells the two crystals have mixed, so the interface isn't abrupt: the barrier there is that of the mixed layer found, and not of the contact's own crystal and face, and the interface energy includes the heat of that reaction, as far as this thin cell and short search let it go", "the search could add or remove atoms at the chemical potentials given, as if from a reservoir, and the interface energy includes what that gained; had the two crystals been their only source, with pure elements left over, the same cells would give 1.50 J/m², or less if those elements reacted in turn"]}, "run_times": ["structure search with the learned potential PET-MAD, 2 runs (126 to 140 atoms): 772 to 812 s each on 16 vCPUs (AMD EPYC, Intel Xeon).", "r²SCAN relaxation in our DFT code, 2 runs (126 to 140 atoms): 603 to 634 s each on 16 vCPUs (AMD EPYC, Intel Xeon).", "r²SCAN single point in our DFT code (140 atoms): 655 s on 16 vCPUs (AMD EPYC).", "r²SCAN single point in our DFT code (126 atoms): 261 s on 16 vCPUs (Intel Xeon)."]}